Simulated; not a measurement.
{"fragment": "CH3CH2I", "formula": "C2H5I", "covered_by": "CH2CHCHCH2*, 2 in the cell, or 1.8 a nm²", "face": "Mo(110)", "about": "Part of a network of reactions for the thermal atomic layer deposition of Mo on itself. The slab was cut from the crystal at rev-vdW-DF2's lattice (a = 3.149 Å), and is 6.7 Å thick, with its lowest 50% of atoms held. In rev-vdW-DF2's tests of this slab with Cl, CO and an adatom, a finer k-mesh than the energies' moved an energy of adsorption by up to 0.03 eV (1.5%), a wider cell (where the site was the same) by 0.02 eV (0.8%), and more held layers by 0.02 eV (0.9%), where the percentages are of those energies' mean size. ", "method": "Plane-wave PAW DFT in our DFT code. rev-vdW-DF2 made the structures and vibrations, from starts that learned potentials proposed, and r²SCAN+rVV10, optB88-vdW and RPBE are single points on those structures. optB88-vdW is close kin to rev-vdW-DF2, so their agreement shows little. RPBE has no dispersion, so it binds large fragments too weakly, to the slab and to each other. A star marks what is adsorbed. Energies are electronic, with no zero-point energy unless they say so. PET-MAD ran with D3 dispersion. The slab is Mo64, with its lowest 32 atoms held, in a cell of 1.12 nm² by 25 Å, with a dipole correction. Its k-mesh is 2×2 shifted for structures and 3×3 for energies, which are extrapolated from a Gaussian smearing of 0.2 eV. Each energy had a search for lower electronic states. rev-vdW-DF2's also tested for a magnet, and the other methods have spin only where it found one. In a bond or a structure the slab's atoms are marked (s) and the layer's (l), and z is from the slab's highest atom under the layer alone. Atoms count as bonded within 1.22 times the sum of their covalent radii plus 0.1 Å, and hollows of different stacking aren't told apart. Wavenumbers are with the slab held still, so by the reduced mass the stretch of a bond to one of its atoms is too low, by up to about half where that atom is much the lighter. The layer is held still too, so the stretch of a heavy atom's bond to one of its light atoms can be several times too low. The layer's copies are spectators, and whatever the equation names is added to them. Every structure has that same count, which stay whole on the slab but are arranged anew, and its energy is taken against the layer alone, as its own search arranged it, which needn't be the lowest way. What is added can squeeze the spectators into the rest of a small cell, which can cost more than on a wide face at this coverage. Only a metal atom that is added, bare or in a complex, may bond to spectators, and not if one of its ligands is their like. Any other bond to one counts as another species, and so as another step. Whether such a layer would form, or last at a process's temperature, isn't tested here.", "the_layer_alone_in_rev-vdW-DF2": {"copies_by_their_bonds": {"C to 2 Mo (×4); H to 1 Mo": 1, "C to 1 Mo; C to 2 Mo (×2); C to 3 Mo; H to 1 Mo (×2)": 1}}, "known_errors": ["Against 9 binding energies of H, O and small molecules on Ru, Rh and Ir, derived from measurements, the mean absolute error was 0.33 eV (29% of the mean size) in rev-vdW-DF2, 0.49 (43%) in r²SCAN+rVV10, 0.33 (29%) in optB88-vdW and 0.29 (25%) in RPBE. In rev-vdW-DF2, all of them were too strong. RPBE's error is mostly that of NH₃ and two alkanes, which it binds too weakly or not at all. In rev-vdW-DF2, 7 differences between them of over 0.2 eV (0.61 on average) were 25% off, and 100% had the right sign. So rev-vdW-DF2 missed our pass mark (0.2 eV and 25%, with differences under 50% off and 85% right in sign). Trends between faces are barely tested. No measured case had a halogen, a precursor or a large ligand, or was on Mo or a compound.", "That check is of clean faces. Among spectators only two values were checked, water's binding among O on Ru and CO's barrier to burning among O on Rh (with 0.44 of a layer, against the measured 0.5), and the mean absolute error was 0.18 eV (20% of the mean size) in rev-vdW-DF2, 0.33 (37%) in r²SCAN+rVV10, 0.18 (21%) in optB88-vdW and 0.27 (30%) in RPBE. These are too few for a pass.", "A lower arrangement may exist. A fragment that is no step's reactant has seldom had such a start.", "Of 161 random states and tops on covered faces, a search twice as long from another seed found one lower by over 0.1 eV for 29 (18%), by 1.12 eV at most, and only a higher one for 25. It found one for 1 of the 2 that had none.", "In 14 random cases with no spin in the narrower cells, VASP's r²SCAN+rVV10 gave the saddles' heights over their two ends within 0.008 eV of this program's on average (1.0% of their mean size), and 0.04 eV at worst."], "search": "The learned potential PET-MAD relaxed 72 starts, and then 32 changes to the lowest. Another learned potential relaxed the lowest again. DFT relaxed 5 of the proposed structures.", "reaction": "CH3CH2I(g) → CH3CH2I*", "its_energy_eV": {"covered": {"rev-vdW-DF2": -1.23, "r²SCAN+rVV10": -1.37, "optB88-vdW": -1.25, "RPBE": -0.31, "range": "1.06 eV, 102% of their mean size (0.14 eV without RPBE)", "signs": "agree"}, "clean": {"rev-vdW-DF2": -1.41, "r²SCAN+rVV10": -1.55, "optB88-vdW": -1.41, "RPBE": -0.56}}, "rise_from_the_clean_face_eV": {"rev-vdW-DF2": 0.17, "r²SCAN+rVV10": 0.18, "optB88-vdW": 0.15, "RPBE": 0.25, "range": "0.10 eV, 53% of their mean size (0.03 eV without RPBE)", "signs": "agree"}, "in_rev-vdW-DF2": {"bonded": "I to 3 Mo", "bonded_on_the_clean_face": "I to 2 Mo", "bonds_to_the_slab_Å": {"I8–Mo(s)": [2.79, 2.84, 3.39]}, "own_bonds_Å": {"C1–H2": 1.1, "C1–H3": 1.1, "C1–H4": 1.1, "C1–C5": 1.51, "C5–H6": 1.1, "C5–H7": 1.1, "C5–I8": 2.32}, "bader_charge_e": -0.18, "bader_charges_e": {"C1": 0.03, "H2": 0.01, "H3": 0.0, "H4": -0.0, "C5": -0.15, "H6": 0.02, "H7": 0.02, "I8": -0.11}, "work_function_eV": {"the_layer_alone": 3.86, "with_it": 3.43}, "wavenumbers_cm-1": "32 47 69 75 106 115 200 230 337 679 876 915 1015 1096 1195 1352 1399 1431 1436 2913 2931 2966 2995 3036", "to_the_nearest_spectators_Å": ["H4–H(l) 2.28", "I8–H(l) 3.09"], "structure_Å": "C1 0.00 0.00 4.42; H2 -0.94 -0.18 4.97; H3 0.78 0.23 5.16; H4 -0.15 0.90 3.79; C5 0.36 -1.19 3.57; H6 -0.36 -1.44 2.78; H7 0.66 -2.09 4.14; I8 2.25 -0.71 2.30; Mo(s) 4.20 0.53 -0.18; Mo(s) 2.39 -2.09 -0.12; Mo(s) 1.43 0.51 -0.13; H(l) -1.79 0.91 2.20; H(l) 2.31 2.37 2.50"}, "run_times": ["a search for a fragment's layers with the learned potential PET-MAD (114 atoms): 840 s on 16 vCPUs (AMD EPYC).", "anneals by molecular dynamics, and relaxations with a learned potential, and not DFT (84 atoms): 120 s on one shared H100.", "relaxations with a learned potential, and not DFT, 2 runs (84 to 92 atoms): 1 to 2 s each on one shared H100.", "rev-vdW-DF2 relaxation of a slab in our DFT code, 9 runs (84 to 92 atoms): 75 to 219 s each on 16 vCPUs (AMD EPYC).", "rev-vdW-DF2 single point on a slab in our DFT code, with a search for lower electronic states, 4 runs (84 to 92 atoms): 36 to 800 s each on 16 vCPUs (AMD EPYC, Intel Xeon).", "a search for a fragment's poses with the learned potential PET-MAD (72 atoms): 280 s on 16 vCPUs (AMD EPYC).", "a search for a fragment's poses among spectators with the learned potential PET-MAD (92 atoms): 319 s on 16 vCPUs (Intel Xeon).", "r²SCAN+rVV10 single point on a slab in our DFT code, with a search for lower electronic states, 2 runs (84 to 92 atoms): 217 to 237 s each on 16 vCPUs (AMD EPYC, Intel Xeon).", "optB88-vdW single point on a slab in our DFT code, with a search for lower electronic states, 2 runs (84 to 92 atoms): 61 to 94 s each on 16 vCPUs (AMD EPYC).", "RPBE single point on a slab in our DFT code, with a search for lower electronic states, 2 runs (84 to 92 atoms): 46 to 49 s each on 16 vCPUs (AMD EPYC).", "rev-vdW-DF2 force constants of an adsorbate by finite differences in our DFT code, 2 runs (92 atoms): 426 to 879 s each on 16 vCPUs (AMD EPYC, Intel Xeon)."]}